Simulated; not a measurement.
{"formula": "K2CeO3", "space_group": "C2/m", "property": "orbital make-up of the electronic states", "method": {"name": "r²SCAN, with Löwdin's projections of the states", "program": "our DFT code", "known_error": "In our tests on 61 crystals, our DFT code and VASP agreed within 0.05 eV on a centre and 1 point on a share nine times in ten, but another choice of orbitals often changes a share by 10 to 60% of itself, and typically moves a centre by 0.1 eV, or by 0.3 for an early metal's d and 0.7 for a metal's p."}, "notes": ["Our DFT code projects the states on free atoms' orbitals, made orthogonal by Löwdin's method, and our own script averages over energy, so counts and shares are approximate.", "A shell's centre is the mean energy of the middle 80% of its filled states, over all its element's atoms, and its marks are the means around their 10% and 90% points. Its count includes its share of the bonds, so a formally empty shell has one too.", "What a shell has below the lowest energy that is counted, as in the 2s bands of N, O and F, is left out, so its count can be short.", "Energies are from the valence-band top, and states are counted down to −12 eV, or −17 for K 3p. A shell may have gaps between its marks, so its centre is a mean and needn't be a level. Weight in a distant band can pull a mark far out, and the centre too.", "The shares of the highest filled and the lowest empty state are means over any states that are degenerate with them. Those within 0.3 eV can differ, since a flatter band nearby can outweigh that state.", "The rest of the states lies in shells that aren't named, such as most elements' outer s, or in no orbital, as between the atoms. Most metals' empty p shells aren't projected on, so their neighbours' counts and shares take in part of that weight.", "The d shell of Ce is wide enough to take in part of the neighbours' states, so its weight in the filled states can be too high.", "These states are calculated without spin–orbit coupling, which would split Ce 4f.", "The remaining notes are on the crystal's structure and ground state.", "The gap in r²SCAN is typically 20 to 30% too narrow, by our tests."], "structure": {"cell": {"a": 6.267, "b": 10.814, "c": 6.565, "beta": 109}, "sites": [["K", "2a", 0, 0, 0], ["K", "2d", 0, 0.5, 0.5], ["K", "4g", 0, 0.344, 0], ["Ce", "4h", 0, 0.1673, 0.5], ["O", "4i", 0.1818, 0, 0.6942], ["O", "8j", 0.2397, 0.1931, 0.3047]], "relaxed_in": "r²SCAN", "starting_structure": "a calculated one, made by putting other elements into a structure from the Materials Project or the Crystallography Open Database and relaxing it with the learned potential PET-OMat"}, "values": {"filled_shells": {"K 3p": {"electrons_per_atom": 6.0, "centre_eV": -12.04, "lower_mark_eV": -12.4, "upper_mark_eV": -11.5}, "Ce 5d": {"electrons_per_atom": 1.5, "centre_eV": -1.66, "lower_mark_eV": -2.2, "upper_mark_eV": -0.8}, "Ce 4f": {"electrons_per_atom": 0.9, "centre_eV": -0.53, "lower_mark_eV": -1.3, "upper_mark_eV": -0.1}, "O 2p": {"electrons_per_atom": 4.9, "centre_eV": -0.92, "lower_mark_eV": -2.0, "upper_mark_eV": -0.2}}, "shares_within_0.3_eV_of_the_valence_band_top_percent": {"O 2p": 84, "Ce 4f": 9, "Ce 5d": 1, "the rest": 6}, "shares_within_0.3_eV_of_the_conduction_band_bottom_percent": {"Ce 4f": 98, "O 2p": 1}, "shares_of_the_highest_filled_state_percent": {"O 2p": 92, "Ce 4f": 4, "the rest": 4}, "shares_of_the_lowest_empty_state_percent": {"Ce 4f": 98, "O 2p": 1, "the rest": 1}}, "ground_state": {"method": "r²SCAN", "program": "our DFT code", "energy_above_hull_meV_per_atom": 0, "magnetic_order": "none"}, "notes_on_the_results": {"notes": ["The highest energy at which K 3p holds most of the states is −11.42 eV, and the next band begins 9.10 eV above that."]}, "run_times": {"this_property": ["Our DFT code, r²SCAN single point with density of states (12 atoms, 100 k-points, 1,089-point k-mesh for the density of states): 16 s on 16 vCPUs (AMD EPYC)."]}}